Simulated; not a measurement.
{"formula": "BaAg2F8", "space_group": "I422", "property": "effective masses", "method": {"name": "r²SCAN without spin–orbit coupling or phonons, as the bare bands' conductivity masses, averaged over each edge's carriers at 300 K", "program": "The DFT code and BoltzTraP2 26.3.1"}, "notes": ["A carrier's mass is the harmonic mean over directions.", "The distance to the next band is the least at one k-point, among the states within 0.1 eV of the edge.", "Coordinates of k are in the reciprocal axes of the conventional cell.", "The remaining notes are on the crystal's structure and ground state.", "In our tests on oxides and fluorides of Cu or Ag that is beyond divalent, the gap in r²SCAN was typically 45 to 65% narrower than HSE06's, which may itself be too wide."], "caution": "Some of these results are doubtful; see the notes after them.", "values": {"electron_mass_mₑ": 9.1, "electron_masses_by_direction_mₑ": {"in the ab plane": 15, "along c": 5.0}, "electron_density_of_states_mass_mₑ": 12, "effective_density_of_conduction_states_at_300_K_per_cm3": 1.1e+21, "conduction_bottom_at": "zone-boundary point k = (0.5, 0.5, 0)", "distance_to_the_next_conduction_band_eV": 0.01, "hole_mass_mₑ": 4.5, "hole_masses_by_direction_mₑ": {"in the ab plane": 3.2, "along c": 23}, "hole_density_of_states_mass_mₑ": 4.7, "effective_density_of_valence_states_at_300_K_per_cm3": 2.6e+20, "valence_top_at": "zone-boundary point k = (0, 0, 1)", "distance_to_the_next_valence_band_eV": 0.1}, "structure": {"cell": {"a": 5.654, "c": 12.135}, "sites": [["Ag", "4d", 0, 0.5, 0.25], ["Ba", "2a", 0, 0, 0], ["F", "16k", 0.1694, 0.3248, 0.8603]], "relaxed_in": "r²SCAN", "starting_structure": "a calculated one, made by putting other elements into a structure from the Materials Project or the Crystallography Open Database and relaxing it with the learned potential PET-OMat"}, "ground_state": {"method": "r²SCAN", "program": "dft", "energy_above_hull_meV_per_atom": 18, "magnetic_order": "none"}, "notes_on_the_results": {"notes": ["The gap of these bands, 2.12 eV, is well under HSE06's with spin–orbit coupling, 3.74, so their edges may be other states than the real ones, or have other shapes.", "The remaining notes are on the crystal's structure and ground state.", "The crystal lies 18 meV per atom above another structure of this formula, one built by analogy with a form of BaAu₂F₈, in space group I-4."], "on_the_method": {"known_error": "We have no test on bands as narrow as its electrons' and holes', whose masses depend strongly on the functional, and whose real carriers often hop as small polarons."}}, "run_times": {"this_property": ["r²SCAN single point with band energies, 2 runs (11 atoms, 75 k-points): 11 s (bands at 17 k-points) and 14 s (bands at 34 k-points) on 4 vCPUs (AMD EPYC).", "r²SCAN single point with band energies, 3 runs (11 atoms, 75 k-points): from 17 s (bands at 189 k-points) to 28 s (bands at 320 k-points) on 16 vCPUs (AMD EPYC), summing to 72 s.", "BoltzTraP2, band interpolation and Boltzmann transport (11 atoms, 8 bands, 200 irreducible k-points): 6 s on 4 vCPUs (AMD EPYC).", "Together these used 21 vCPU-minutes."]}}